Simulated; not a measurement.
{"property": "binding of a point defect to a dislocation", "host": "GaSb", "host_structure": "zinc-blende", "dislocation": "30° Shockley partial", "burgers_vector": "1/6⟨112⟩, 2.50 Å long", "line": "⟨110⟩", "glide_plane": "{111}", "core": "Sb core", "form": "glide set, with its core atoms paired along the line", "defect": "In in place of Sb", "series": ["Substitutes for Sb, and its vacancy, at the 30° Shockley partial (Sb core) in GaSb, by defect", "In in place of Sb at the dislocations of GaSb, by dislocation"], "definition": "The defect's energy in the perfect crystal less that at its best place found at the core, each over the same cell without it, so that a positive value means attraction. The defect is defined by the atoms added and removed, and may take any shape. The main value has the Fermi level at the middle of each method's own gap, and on each side the charge that HSE06 makes stable there, among those found. The cores' own bands keep their filling. The guest has left its site and is bonded to Sb, as when it changes places with a neighbour, both at the core and in the perfect crystal. No start had the guest and that neighbour far apart, which may be lower still.", "cell": "A periodic cell of 576 atoms, 17.3 Å long along the line, has two straight dislocations of opposite sign, joined by a ribbon of intrinsic stacking fault. Each lies 21 Å from the nearest other, and the cell was strained to cancel its mean stress, except along the line. The two cores are chemically unlike, and can carry opposite charges, which shifts each one's electrostatic potential. One dislocation takes the defect.", "method": "Plane-wave PAW DFT in our DFT code, at 0 K, with no vibrations or spin–orbit coupling. Every run has a cutoff of 330 eV (the middle of its fade, and below the program's default for many elements), with our DFT code's larger frozen core for Sb, and Gaussian smearing of 0.01 eV. r²SCAN relaxed the structures, at its own lattice. The values in HSE06 and a dielectric-dependent r²SCAN hybrid (6.4% exact exchange, which is 1/ε∞ in r²SCAN) are single points on those. Each supercell's energy follows our DFT code's search for lower electronic states, magnetic ones included. The reference is a perfect supercell of 576 atoms with the same length along the line. Forces are under 0.02 eV/Å, at the k-point (¼, ¼, ¼). Charged cells have Kumagai and Oba's correction, with r²SCAN's static permittivity (a mean of 16.8), and the two cells are aligned by the potential at the atoms farthest from the cores. A charge counts only where our own test finds its carriers bound to the defect, and not spread through the cell or along a core. A carrier that only a hybrid's own relaxation would trap is missed.", "search": "At the core the learned potential PET-MAD made 64 relaxations, from unlike sites and from random leaps. At each charge of the main search another learned potential relaxed 44 starts. DFT relaxed 34 structures: the lowest of those and some sites picked for their strain or bonding, and at other charges its own lowest and some with a bond opened, and some in which the guest had changed places with a neighbour, on selected bonds only. The perfect crystal was searched likewise, with 13 in DFT, some from such a change of places.", "known_errors": "This kind of calculation missed its small check against measurements. In Si, r²SCAN binds neutral O 44% and neutral B 90% more strongly than measured, and neutral Au 53% more weakly, though measurements average over sites. A weaker check of sites, mostly against images of nitride alloys, passed with 9 of 10: in eight cases in GaN, AlN and diamond (four from one experiment) r²SCAN puts the solute on the observed side of the core, as its size alone would, and in GaN it picks the dislocation that gathers more Al, but not the one that gathers more Mg. Binding energies in other hosts, and the charge levels, are unchecked. In 15 repeats, a cell with 1.8 times the atoms changed r²SCAN's binding by 0.025 eV (3%) on average, and by up to 0.08 eV (20%) for a charged dopant in GaAs. In 5, a longer line changed it by 0.016 eV (1%) on average. In 29 random cases, two searches from different seeds, one twice as wide and neither with exchanges of atoms, gave main values within 0.05 eV in 25. For a vacancy and an interstitial in SiC they differed by 0.6 and 0.7 eV (19 and 66%). In 6 cases the energy at some charge differed by over 0.1 eV, so the other charges and the levels are less sure. On 67 bindings in 14 semiconductors, r²SCAN in VASP differed by 0.024 eV (2%) on average, and at most by 0.18 eV (43%), for Cu in InP. That leaves out five in which VASP ended in another spin state, and those in which it gave no value. In 58 tests of r²SCAN, PBEsol and RPBE on small cells, these settings gave forces within 0.5% of those at 600 eV with the default cores.", "doubts": ["A charged defect's binding here includes the electrostatic potential of a charged line, which depends on the distance to the other core, and in a real crystal on its screening.", "Some of these results are doubtful; see the notes after them."], "charge": {"at_the_core": -2, "in_the_perfect_crystal": -2}, "binding_energy_eV": {"r²SCAN": 0.8, "HSE06": 0.86, "dielectric-dependent r²SCAN hybrid": 0.84}, "agreement": "All find attraction. They span 0.06 eV, or 7% of their mean size.", "by_charge": {"+2": {"r²SCAN at the core": "leaves holes in a band", "r²SCAN in the perfect crystal": "leaves holes in a band"}, "+1": {"r²SCAN at the core": "leaves holes in a band", "r²SCAN in the perfect crystal": "4 Ga at 2.58–2.66 Å, 1.0 μB, and metastable, as freeing carriers to a band gains 0.25 eV"}, "0": {"r²SCAN at the core": "4 Ga at 2.62–2.73 Å, 0.0 μB, and metastable, as freeing carriers to a band gains 0.37 eV", "r²SCAN in the perfect crystal": "1 Ga + 3 Sb at 2.70–2.82 Å, 0.0 μB"}, "−1": {"r²SCAN at the core": "1 Ga + 3 Sb at 2.64–2.88 Å, 1.0 μB", "r²SCAN in the perfect crystal": "1 Ga + 3 Sb at 2.67–2.82 Å, 1.0 μB", "binding_eV": {"r²SCAN": 0.79, "HSE06": 0.82}}, "−2": {"r²SCAN at the core": "1 Ga + 3 Sb at 2.59–2.88 Å, 0.0 μB", "r²SCAN in the perfect crystal": "1 Ga + 3 Sb at 2.57–2.83 Å, 0.0 μB", "binding_eV": {"r²SCAN": 0.8, "HSE06": 0.86}}}, "charge_levels": {"about": "Transitions between the charges that count, in eV above the perfect crystal's valence edge, so with no shallow, hydrogen-like ones. HSE06 has only the charges that r²SCAN makes stable, or nearly so, in or near its gap, at the core or in the crystal. The core's are given only within the window in which the clean core stays neutral, as judged by the clean array's bands and by opening a bond to trap two carriers.", "r²SCAN": {"crystal's_gap": 0.42, "in_the_perfect_crystal": {"0/−1": 0.03, "−1/−2": 0.19}, "window": [0.09, 0.36], "at_the_core": {"−1/−2": 0.19}, "binding_eV_with_the_Fermi_level_at_the_window's_ends": [0.79, 0.8]}, "HSE06": {"crystal's_gap": 0.78, "in_the_perfect_crystal": {"0/−1": 0.07, "−1/−2": 0.32}, "window": [0.1, 0.65], "at_the_core": {"−1/−2": 0.27}, "binding_eV_with_the_Fermi_level_at_the_window's_ends": [0.82, 0.86]}}, "structures_in_r²SCAN": {"about": "Of the main states. Atoms are given in Å from the guest, with z along the line, and at the core y normal to {111}. The crystal's nearest neighbours are 2.66 Å apart. A Löwdin charge depends on its basis, and suits only a comparison of the two places.", "clean_core": {"period_ang": 8.67, "in_8.67_ang_of_line": {"rings_of_3_4_5_or_7_atoms": {"5": 3}, "atoms_without_their_four_usual_neighbours": {"Sb bonded to 3 Ga and 1 Sb": 2}}, "shortest_and_longest_bonds_ang": {"Ga–Sb": [2.61, 2.76], "Sb–Sb": [2.93, 2.93]}, "least_and_greatest_bond_angle_deg": [92, 123]}, "at_the_core": {"ang_from_the_core's_middle": 2.1, "side": "level with its middle", "clean_site's_Voronoi_volume_percent_over_the_crystal's": 8.7, "clean_site's_neighbours": {"Ga": 3, "Sb": 1}, "electron's_potential_energy_at_the_clean_site_over_the_far_atoms'_eV": -0.37, "nearest_atoms": "1 Ga + 3 Sb at 2.59–2.88 Å", "ang_off_its_site": 2.44, "host_atoms_that_moved_over_0.3_bonds": 1, "Lowdin_charge_e": 0.01, "moment_added_to_the_cell_muB": 0.0, "charge_correction_eV": 0.15, "shape": "The guest has left its site and is bonded to Sb, as when it changes places with a neighbour. The clean site is the one that it has left.", "atoms": ["In 0.00 0.00 0.00", "Ga 2.07 -1.12 -1.08", "Sb -1.56 -0.84 2.23", "Sb 0.01 2.80 0.58", "Sb -1.76 -0.86 -2.12", "Ga 1.92 -3.45 -0.45", "Ga -1.27 3.62 -1.62", "Ga -0.42 0.05 -4.21", "Ga 4.17 -0.02 -0.80", "Ga -1.75 -3.51 2.06", "Sb 1.91 -1.05 -3.86", "Sb -0.54 -4.42 -0.15", "Ga 2.58 3.56 0.88", "Ga -0.51 0.09 4.48", "Ga -1.80 -3.51 -2.27", "Ga -4.17 0.09 -2.00", "Sb -0.01 2.68 -3.78", "Ga -4.02 0.08 2.33", "Ga -1.28 3.67 2.71"]}, "in_the_perfect_crystal": {"nearest_atoms": "1 Ga + 3 Sb at 2.57–2.83 Å", "ang_off_its_site": 2.38, "host_atoms_that_moved_over_0.3_bonds": 1, "Lowdin_charge_e": 0.01, "moment_added_to_the_cell_muB": 0.0, "charge_correction_eV": 0.15, "shape": "The guest has left its site and is bonded to Sb, as when it changes places with a neighbour.", "atoms": ["In 0.00 0.00 0.00", "Ga -2.42 -0.85 0.00", "Sb 1.55 -0.81 -2.22", "Sb 1.55 -0.81 2.22", "Sb 0.27 2.82 0.00", "Ga -2.27 -3.26 0.00", "Ga -3.43 0.01 -2.01", "Ga -3.43 0.01 2.01", "Ga 0.25 0.06 -4.34", "Ga 0.25 0.06 4.34", "Ga -1.02 3.64 -2.15", "Ga 1.50 -3.45 -2.19", "Ga -1.02 3.64 2.16", "Ga 1.50 -3.45 2.19", "Ga 2.76 3.66 0.00", "Ga 4.03 0.08 -2.19", "Ga 4.02 0.08 2.19"]}}, "notes_on_the_results": {"doubts": ["Our DFT code warned of gap_may_close in HSE06 and the dielectric-dependent r²SCAN hybrid."]}, "run_times": ["r²SCAN relaxation of the host alone in the dipole's cell, with a search for lower electronic states, in our DFT code (576 atoms): 65 s on one H100.", "a search of a defect's sites and shapes, with the learned potential PET-MAD, 2 runs (576 atoms): 166 to 320 s each on 16 vCPUs (AMD EPYC, Intel Xeon).", "r²SCAN relaxation of the defect in the dipole's cell, with a search for lower electronic states, in our DFT code, 34 runs (576 atoms): 63 to 179 s each on one H100.", "relaxations with a learned potential, and not DFT, 10 runs (576 atoms): 2 to 8 s each on one shared H100.", "r²SCAN relaxation of the host after the guest has left, in the dipole's cell, with a search for lower electronic states, in our DFT code, 2 runs (576 atoms): 65 to 67 s each on one H100.", "HSE06 single point of the defect in the dipole's cell, with a search for lower electronic states, in our DFT code, 3 runs (576 atoms): 141 to 145 s each on one H100.", "HSE06 single point of the host alone in the dipole's cell, with a search for lower electronic states, in our DFT code (576 atoms): 136 s on one H100.", "r²SCAN relaxation of carriers that the clean core traps, in the dipole's cell, with a search for lower electronic states, in our DFT code, 2 runs (576 atoms): 65 to 72 s each on one H100.", "HSE06 single point of carriers that the clean core traps, in the dipole's cell, with a search for lower electronic states, in our DFT code (576 atoms): 144 s on one H100.", "dielectric-dependent r²SCAN hybrid single point of the defect in the dipole's cell, with a search for lower electronic states, in our DFT code (576 atoms): 178 s on one H100.", "dielectric-dependent r²SCAN hybrid single point of the host alone in the dipole's cell, with a search for lower electronic states, in our DFT code (576 atoms): 178 s on one H100.", "r²SCAN relaxation of the host alone in the perfect supercell, with a search for lower electronic states, in our DFT code (576 atoms): 57 s on one H100.", "r²SCAN relaxation of the defect in the perfect supercell, with a search for lower electronic states, in our DFT code, 13 runs (576 atoms): 61 to 176 s each on one H100.", "HSE06 single point of the defect in the perfect supercell, with a search for lower electronic states, in our DFT code, 4 runs (576 atoms): 144 to 446 s each on one H100.", "HSE06 single point of the host alone in the perfect supercell, with a search for lower electronic states, in our DFT code (576 atoms): 136 s on one H100.", "dielectric-dependent r²SCAN hybrid single point of the defect in the perfect supercell, with a search for lower electronic states, in our DFT code (576 atoms): 173 s on one H100.", "dielectric-dependent r²SCAN hybrid single point of the host alone in the perfect supercell, with a search for lower electronic states, in our DFT code (576 atoms): 161 s on one H100."]}